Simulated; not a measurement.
{"formula": "EuCO3", "space_group": "Pnma", "property": "shifts of the vibrations at Γ with pressure", "method": {"name": "harmonic modes at Γ, from force constants by displacements in r²SCAN, in cells with 2% less and more volume, with the shape and atoms relaxed, in the same magnetic order", "program": "The DFT code, with our own scripts for the modes and their slopes", "known_error": "We haven't tested a magnet's slopes against measurement, but in 14 insulators without moments, half of 62 measured slopes, all under 10 cm⁻¹ per GPa, were met within 0.4."}, "notes": ["A Grüneisen parameter is −d ln ν/d ln V, and a slope is that times the frequency over the bulk modulus, both at zero pressure and 0 K.", "In our tests, two codes' Grüneisen parameters differed by up to 0.15 for lines above 170 cm⁻¹, and mostly by up to 0.4 for those from 90 to 150, and none under 90 was compared. For a line near 90 cm⁻¹ that pressure softens fast, they were −5.9 and −4.4.", "Polar modes are taken at their transverse frequencies.", "The remaining notes are on the crystal's structure and ground state.", "r²SCAN can make the volume of a compound of divalent Eu 5% too small.", "Going by its formulas, the lowest mixture of competing phases holds more trivalent Eu than the crystal does. r²SCAN binds that ion too weakly, and so puts the crystal too low against that mixture, by up to about 120 meV per atom.", "r²SCAN puts europium's filled 4f states too high, so the real gap may be much wider than r²SCAN's.", "r²SCAN can choose the wrong magnetic order, or give one to a crystal that really has none."], "caution": "The crystal's structure or ground state is in some doubt; see the notes after the results.", "values": {"highest_mode_slope_cm-1_per_GPa": 3.1, "highest_mode_gruneisen_parameter": 0.13, "least_gruneisen_parameter_of_modes_from_50_cm-1": -0.6, "modes": [{"frequency_cm-1": 75, "symmetry": "Ag", "allowed_in": "Raman", "gruneisen_parameter": -0.6, "slope_cm-1_per_GPa": -0.7, "kinetic_energy_and_motion": "Eu 83%"}, {"frequency_cm-1": 78, "symmetry": "B1u", "allowed_in": "infrared", "gruneisen_parameter": 0.9, "slope_cm-1_per_GPa": 1.2, "kinetic_energy_and_motion": "Eu 89%"}, {"frequency_cm-1": 79, "symmetry": "B1g", "allowed_in": "Raman", "gruneisen_parameter": 1.3, "slope_cm-1_per_GPa": 1.6, "kinetic_energy_and_motion": "Eu 84%"}, {"frequency_cm-1": 80, "symmetry": "Au", "allowed_in": "neither Raman nor infrared", "gruneisen_parameter": 1.3, "slope_cm-1_per_GPa": 1.6, "kinetic_energy_and_motion": "Eu 92%"}, {"frequency_cm-1": 90, "symmetry": "B3g", "allowed_in": "Raman", "gruneisen_parameter": 1.4, "slope_cm-1_per_GPa": 2.0, "kinetic_energy_and_motion": "Eu 91%"}, {"frequency_cm-1": 94, "symmetry": "B2g", "allowed_in": "Raman", "gruneisen_parameter": 1.5, "slope_cm-1_per_GPa": 2.2, "kinetic_energy_and_motion": "Eu 97%"}, {"frequency_cm-1": 100, "symmetry": "Ag", "allowed_in": "Raman", "gruneisen_parameter": 1.4, "slope_cm-1_per_GPa": 2.1, "kinetic_energy_and_motion": "Eu 96%"}, {"frequency_cm-1": 129, "symmetry": "B2g", "allowed_in": "Raman", "gruneisen_parameter": 0.8, "slope_cm-1_per_GPa": 1.7, "kinetic_energy_and_motion": "Eu 100%"}, {"frequency_cm-1": 131, "symmetry": "B3u", "allowed_in": "infrared", "gruneisen_parameter": 1.2, "slope_cm-1_per_GPa": 2.4, "kinetic_energy_and_motion": "Eu 94%"}, {"frequency_cm-1": 139, "symmetry": "B2u", "allowed_in": "infrared", "gruneisen_parameter": 2.7, "slope_cm-1_per_GPa": 5.9, "kinetic_energy_and_motion": "O 86%; turns CO₃ groups"}, {"frequency_cm-1": 145, "symmetry": "Au", "allowed_in": "neither Raman nor infrared", "gruneisen_parameter": 3.3, "slope_cm-1_per_GPa": 7.6, "kinetic_energy_and_motion": "O 80%; shifts CO₃ groups"}, {"frequency_cm-1": 147, "symmetry": "B1g", "allowed_in": "Raman", "gruneisen_parameter": 1.9, "slope_cm-1_per_GPa": 4.3, "kinetic_energy_and_motion": "O 95%; turns CO₃ groups"}, {"frequency_cm-1": 153, "symmetry": "B3g", "allowed_in": "Raman", "gruneisen_parameter": 3.3, "slope_cm-1_per_GPa": 8.0, "kinetic_energy_and_motion": "O 81%; shifts CO₃ groups"}, {"frequency_cm-1": 157, "symmetry": "B3u", "allowed_in": "infrared", "gruneisen_parameter": 2.0, "slope_cm-1_per_GPa": 5.0, "kinetic_energy_and_motion": "O 53%, Eu 32%; shifts CO₃ groups"}, {"frequency_cm-1": 157, "symmetry": "B1u", "allowed_in": "infrared", "gruneisen_parameter": 2.1, "slope_cm-1_per_GPa": 5.2, "kinetic_energy_and_motion": "O 67%, Eu 24%; stretches Eu–O"}, {"frequency_cm-1": 159, "symmetry": "Ag", "allowed_in": "Raman", "gruneisen_parameter": 1.8, "slope_cm-1_per_GPa": 4.5, "kinetic_energy_and_motion": "O 78%, C 17%; shifts CO₃ groups"}, {"frequency_cm-1": 169, "symmetry": "Ag", "allowed_in": "Raman", "gruneisen_parameter": 2.2, "slope_cm-1_per_GPa": 5.8, "kinetic_energy_and_motion": "O 70%, C 16%; shifts CO₃ groups"}, {"frequency_cm-1": 170, "symmetry": "B2u", "allowed_in": "infrared", "gruneisen_parameter": 3.1, "slope_cm-1_per_GPa": 8.4, "kinetic_energy_and_motion": "O 98%; turns CO₃ groups"}, {"frequency_cm-1": 172, "symmetry": "B3g", "allowed_in": "Raman", "gruneisen_parameter": 2.42, "slope_cm-1_per_GPa": 6.6, "kinetic_energy_and_motion": "O 94%; turns CO₃ groups"}, {"frequency_cm-1": 182, "symmetry": "B2g", "allowed_in": "Raman", "gruneisen_parameter": 1.82, "slope_cm-1_per_GPa": 5.2, "kinetic_energy_and_motion": "O 93%; turns CO₃ groups"}, {"frequency_cm-1": 182, "symmetry": "B2u", "allowed_in": "infrared", "gruneisen_parameter": 2.74, "slope_cm-1_per_GPa": 7.9, "kinetic_energy_and_motion": "O 76%, Eu 17%; stretches Eu–O"}, {"frequency_cm-1": 186, "symmetry": "Au", "allowed_in": "neither Raman nor infrared", "gruneisen_parameter": 3.24, "slope_cm-1_per_GPa": 9.6, "kinetic_energy_and_motion": "O 95%; turns CO₃ groups"}, {"frequency_cm-1": 186, "symmetry": "B1g", "allowed_in": "Raman", "gruneisen_parameter": 2.52, "slope_cm-1_per_GPa": 7.5, "kinetic_energy_and_motion": "O 74%; shifts CO₃ groups"}, {"frequency_cm-1": 187, "symmetry": "B3u", "allowed_in": "infrared", "gruneisen_parameter": 2.22, "slope_cm-1_per_GPa": 6.6, "kinetic_energy_and_motion": "O 80%, C 20%; shifts CO₃ groups"}, {"frequency_cm-1": 205, "symmetry": "B1u", "allowed_in": "infrared", "gruneisen_parameter": 2.4, "slope_cm-1_per_GPa": 7.8, "kinetic_energy_and_motion": "O 81%, Eu 15%; turns CO₃ groups"}, {"frequency_cm-1": 215, "symmetry": "B1g", "allowed_in": "Raman", "gruneisen_parameter": 2.75, "slope_cm-1_per_GPa": 9.4, "kinetic_energy_and_motion": "O 100%; turns CO₃ groups"}, {"frequency_cm-1": 231, "symmetry": "Au", "allowed_in": "neither Raman nor infrared", "gruneisen_parameter": 1.73, "slope_cm-1_per_GPa": 6.3, "kinetic_energy_and_motion": "O 99%; turns CO₃ groups"}, {"frequency_cm-1": 233, "symmetry": "B2g", "allowed_in": "Raman", "gruneisen_parameter": 2.16, "slope_cm-1_per_GPa": 8.0, "kinetic_energy_and_motion": "O 79%, C 18%; shifts CO₃ groups"}, {"frequency_cm-1": 242, "symmetry": "B2g", "allowed_in": "Raman", "gruneisen_parameter": 1.48, "slope_cm-1_per_GPa": 5.7, "kinetic_energy_and_motion": "O 83%, C 16%; shifts CO₃ groups"}, {"frequency_cm-1": 250, "symmetry": "B3g", "allowed_in": "Raman", "gruneisen_parameter": 1.66, "slope_cm-1_per_GPa": 6.6, "kinetic_energy_and_motion": "O 98%; turns CO₃ groups"}, {"frequency_cm-1": 257, "symmetry": "Ag", "allowed_in": "Raman", "gruneisen_parameter": 1.68, "slope_cm-1_per_GPa": 6.8, "kinetic_energy_and_motion": "O 95%; turns CO₃ groups"}, {"frequency_cm-1": 259, "symmetry": "B3u", "allowed_in": "infrared", "gruneisen_parameter": 1.35, "slope_cm-1_per_GPa": 5.5, "kinetic_energy_and_motion": "O 98%; turns CO₃ groups"}, {"frequency_cm-1": 261, "symmetry": "B1u", "allowed_in": "infrared", "gruneisen_parameter": 1.64, "slope_cm-1_per_GPa": 6.8, "kinetic_energy_and_motion": "O 80%, C 20%; shifts CO₃ groups"}, {"frequency_cm-1": 686, "symmetry": "B3g", "allowed_in": "Raman", "gruneisen_parameter": 0.12, "slope_cm-1_per_GPa": 1.2, "kinetic_energy_and_motion": "O 92%; bends CO₃ groups"}, {"frequency_cm-1": 686, "symmetry": "Au", "allowed_in": "neither Raman nor infrared", "gruneisen_parameter": 0.12, "slope_cm-1_per_GPa": 1.3, "kinetic_energy_and_motion": "O 92%; bends CO₃ groups"}, {"frequency_cm-1": 689, "symmetry": "B2u", "allowed_in": "infrared", "gruneisen_parameter": 0.12, "slope_cm-1_per_GPa": 1.3, "kinetic_energy_and_motion": "O 93%; bends CO₃ groups"}, {"frequency_cm-1": 689, "symmetry": "Ag", "allowed_in": "Raman", "gruneisen_parameter": 0.15, "slope_cm-1_per_GPa": 1.6, "kinetic_energy_and_motion": "O 92%; bends CO₃ groups"}, {"frequency_cm-1": 692, "symmetry": "B1g", "allowed_in": "Raman", "gruneisen_parameter": 0.14, "slope_cm-1_per_GPa": 1.5, "kinetic_energy_and_motion": "O 92%; bends CO₃ groups"}, {"frequency_cm-1": 694, "symmetry": "B1u", "allowed_in": "infrared", "gruneisen_parameter": 0.15, "slope_cm-1_per_GPa": 1.7, "kinetic_energy_and_motion": "O 93%; bends CO₃ groups"}, {"frequency_cm-1": 701, "symmetry": "B2g", "allowed_in": "Raman", "gruneisen_parameter": 0.19, "slope_cm-1_per_GPa": 2.2, "kinetic_energy_and_motion": "O 94%; bends CO₃ groups"}, {"frequency_cm-1": 702, "symmetry": "B3u", "allowed_in": "infrared", "gruneisen_parameter": 0.17, "slope_cm-1_per_GPa": 1.9, "kinetic_energy_and_motion": "O 92%; bends CO₃ groups"}, {"frequency_cm-1": 822, "symmetry": "B3u", "allowed_in": "infrared", "gruneisen_parameter": -0.22, "slope_cm-1_per_GPa": -2.9, "kinetic_energy_and_motion": "C 79%, O 21%; bends CO₃ groups"}, {"frequency_cm-1": 823, "symmetry": "Ag", "allowed_in": "Raman", "gruneisen_parameter": -0.22, "slope_cm-1_per_GPa": -2.9, "kinetic_energy_and_motion": "C 79%, O 21%; bends CO₃ groups"}, {"frequency_cm-1": 855, "symmetry": "B1u", "allowed_in": "infrared", "gruneisen_parameter": -0.24, "slope_cm-1_per_GPa": -3.2, "kinetic_energy_and_motion": "C 80%, O 20%; bends CO₃ groups"}, {"frequency_cm-1": 855, "symmetry": "B2g", "allowed_in": "Raman", "gruneisen_parameter": -0.23, "slope_cm-1_per_GPa": -3.1, "kinetic_energy_and_motion": "C 80%, O 20%; bends CO₃ groups"}, {"frequency_cm-1": 1060, "symmetry": "B3u", "allowed_in": "infrared", "gruneisen_parameter": -0.04, "slope_cm-1_per_GPa": -0.6, "kinetic_energy_and_motion": "O 100%; stretches C–O symmetrically"}, {"frequency_cm-1": 1061, "symmetry": "B2g", "allowed_in": "Raman", "gruneisen_parameter": 0.01, "slope_cm-1_per_GPa": 0.1, "kinetic_energy_and_motion": "O 100%; stretches C–O symmetrically"}, {"frequency_cm-1": 1063, "symmetry": "B1u", "allowed_in": "infrared", "gruneisen_parameter": 0.02, "slope_cm-1_per_GPa": 0.4, "kinetic_energy_and_motion": "O 100%; stretches C–O symmetrically"}, {"frequency_cm-1": 1064, "symmetry": "Ag", "allowed_in": "Raman", "gruneisen_parameter": 0.02, "slope_cm-1_per_GPa": 0.3, "kinetic_energy_and_motion": "O 100%; stretches C–O symmetrically"}, {"frequency_cm-1": 1395, "symmetry": "Au", "allowed_in": "neither Raman nor infrared", "gruneisen_parameter": 0.15, "slope_cm-1_per_GPa": 3.3, "kinetic_energy_and_motion": "C 73%, O 27%; stretches C–O antisymmetrically"}, {"frequency_cm-1": 1414, "symmetry": "B3g", "allowed_in": "Raman", "gruneisen_parameter": 0.14, "slope_cm-1_per_GPa": 3.2, "kinetic_energy_and_motion": "C 73%, O 27%; stretches C–O antisymmetrically"}, {"frequency_cm-1": 1432, "symmetry": "B3u", "allowed_in": "infrared", "gruneisen_parameter": 0.15, "slope_cm-1_per_GPa": 3.3, "kinetic_energy_and_motion": "C 72%, O 28%; stretches C–O antisymmetrically"}, {"frequency_cm-1": 1433, "symmetry": "Ag", "allowed_in": "Raman", "gruneisen_parameter": 0.11, "slope_cm-1_per_GPa": 2.6, "kinetic_energy_and_motion": "C 72%, O 27%; stretches C–O antisymmetrically"}, {"frequency_cm-1": 1440, "symmetry": "B2u", "allowed_in": "infrared", "gruneisen_parameter": 0.19, "slope_cm-1_per_GPa": 4.4, "kinetic_energy_and_motion": "C 74%, O 26%; stretches C–O antisymmetrically"}, {"frequency_cm-1": 1443, "symmetry": "B1g", "allowed_in": "Raman", "gruneisen_parameter": 0.17, "slope_cm-1_per_GPa": 3.9, "kinetic_energy_and_motion": "C 74%, O 26%; stretches C–O antisymmetrically"}, {"frequency_cm-1": 1446, "symmetry": "B1u", "allowed_in": "infrared", "gruneisen_parameter": 0.17, "slope_cm-1_per_GPa": 3.9, "kinetic_energy_and_motion": "C 74%, O 26%; stretches C–O antisymmetrically"}, {"frequency_cm-1": 1532, "symmetry": "B2g", "allowed_in": "Raman", "gruneisen_parameter": 0.13, "slope_cm-1_per_GPa": 3.1, "kinetic_energy_and_motion": "C 72%, O 28%; stretches C–O antisymmetrically"}], "bulk_modulus_GPa": 63, "percent_change_of_axes_for_1_percent_of_volume": {"a": 0.61, "b": 0.19, "c": 0.2}}, "structure": {"cell": {"a": 5.95, "b": 5.102, "c": 8.443}, "sites": [["Eu", "4c", 0.2448, 0.25, 0.0842], ["C", "4c", 0.0863, 0.25, 0.7426], ["O", "4c", 0.0955, 0.25, 0.5903], ["O", "8d", 0.0872, 0.0314, 0.8192]], "relaxed_in": "r²SCAN", "starting_structure": "a calculated one from the Materials Project"}, "ground_state": {"method": "r²SCAN", "program": "dft", "energy_above_hull_meV_per_atom": 0, "magnetic_order": "ferromagnetic"}, "notes_on_the_results": {"notes": ["A separate calculation of its harmonic spectrum, by frozen waves, found no imaginary mode at its own wavevectors.", "The remaining notes are on the crystal's structure and ground state.", "Learned potentials relaxed some other structures of this formula and put them higher, and DFT didn't calculate them, so one may still be lower."]}, "run_times": {"this_property": ["r²SCAN relaxation in a fixed cell, 6 runs (20 atoms, 160 k-points, spin-polarised): from 19 s (1 step) to 56 s (5 steps) on 16 vCPUs (AMD EPYC), summing to 3.8 min.", "r²SCAN finite-difference Γ-point phonons with their ground state, 3 runs (20 atoms, 160 k-points, spin-polarised): 14 to 18 min each on 16 vCPUs (Intel Xeon), summing to 47 min.", "Together these used 13 vCPU-hours."]}}